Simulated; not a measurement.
{"material": "amorphous Al₅₇Hf₄₃ oxide", "family": "amorphous high-κ oxides", "design": {"base": "Hf", "second": "Al", "second_percent": 57, "third": null, "third_percent": 0, "fourth": null, "fourth_percent": 0, "nitrogen": 0}, "nominal_atomic_percent": {"Al": 20.99, "Hf": 15.84, "O": 63.17}, "method": "One cell of this glass, which learned potentials quenched from the melt and DFT then relaxed. One cell's values scatter about the glass's. Springs kept the hot anions from pairing. So fast a quench leaves more disorder than a real glass has, and the composition may really crystallise or unmix. VASP then calculated the cells in r²SCAN+rVV10 at one k-point, without spin. A cell counts as relaxed if no force is over 0.15 eV/Å. A learned potential proposes how the ions follow a strain or a field, and directions in which it slides are pinned. That can leave one cell's modulus a fifth too high. The moduli are Voigt's averages, an upper bound. Neighbours are counted within 1.32 times the cation's usual distance to its three nearest anions, and their means are over the cations. The mean bond length averages each kind of bond's median. The formation energy is from the elements' crystals and molecules, whose runs had their own cutoff and k-meshes, with no correction. The electrons' responses are plain r²SCAN's. The spectrum is of independent electrons on a finer mesh, with the empty bands raised by HSE06's shift. Tauc's line is fitted where α is 30,000 to 200,000 per cm, and no gap is given where it ends well below the cells' lowest transitions. The index is at 633 nm, from ε∞ in a finite field, with that spectrum's dispersion.", "check_against_measurements": {"summary": "Against measurements on dense films and bulk glasses of oxides and oxynitrides, this method's mean error, and its root-mean-square error in a change, were: density 1% low and 5% (45 cases); Young's modulus 18% low and 21% (29 cases); index 1% high and 3% (34 cases); dielectric constant κ 3% low and 37% (76 cases); Tauc gap 13% low and 23% (31 cases, and 1 with no value). Over amorphous materials of all sorts, they were 1% high and 2% for 50 bond lengths, and 1% high and 13% for 53 coordination numbers. No formation energy or thermal conductivity was compared.", "properties": {"density": {"bar": "met", "least_change_taken_as_resolved": "12%"}, "Young's modulus": {"bar": "missed, with an error in a change of 21% (23% among films), against a bar of 11% and 64% for predicting no change", "least_change_taken_as_resolved": "26%"}, "refractive index": {"bar": "missed, with an error in a change of 4.1% among films, against a bar of 3.5% and 19% for predicting no change", "least_change_taken_as_resolved": "7%"}, "dielectric constant κ": {"bar": "missed, with an error in a change of 37% (45% among films), against a bar of 15% and 90% for predicting no change", "least_change_taken_as_resolved": "57%"}, "Tauc gap": {"bar": "missed, with an error in a change of 23%, against a bar of 9% and 39% for predicting no change", "least_change_taken_as_resolved": "26%"}, "mean bond length": {"bar": "missed, with an error in a change of 2.7% among films, against a bar of 2% and 22% for predicting no change", "least_change_taken_as_resolved": "4%"}, "mean coordination number": {"bar": "missed, with an error in a change of 13% (15% among films), against a bar of 10% and 69% for predicting no change", "least_change_taken_as_resolved": "17%"}}}, "atoms_in_the_cell": {"Al": 22, "Hf": 16, "O": 65}, "density_g_per_cm3": 6.261, "youngs_modulus_gpa": 166.413, "mean_coordination": 5.421, "mean_bond_length_angstrom": 1.961, "formation_energy_ev_per_atom": -3.45, "bulk_modulus_gpa": 130.673, "shear_modulus_gpa": 64.614, "failures": [], "structure_from_the_learned_potential": {"cubic_cell_side_angstrom": 10.615, "positions_angstrom": {"Al": [[8.61, 7.626, 4.038], [3.323, 4.95, 9.526], [3.072, 9.398, 5.19], [10.526, 3.5, 6.589], [8.262, 2.274, 5.187], [5.17, 9.201, 8.202], [2.675, 8.017, 0.058], [2.554, 3.705, 4.749], [6.491, 0.878, 7.279], [3.409, 2.331, 1.144], [6.567, 4.302, 9.226], [6.952, 8.616, 1.528], [4.31, 10.219, 0.343], [0.676, 6.108, 5.284], [8.246, 0.535, 2.467], [7.98, 8.779, 6.952], [2.311, 2.493, 7.769], [9.511, 0.732, 7.668], [2.027, 0.111, 2.211], [4.628, 1.807, 8.822], [4.035, 1.596, 5.646], [3.425, 6.547, 4.131]], "Hf": [[2.178, 9.822, 8.089], [0.339, 6.966, 8.294], [7.954, 7.103, 9.46], [8.284, 5.641, 6.424], [6.018, 9.082, 4.645], [5.482, 1.472, 3.038], [0.042, 0.058, 4.956], [7.743, 1.961, 10.438], [5.596, 4.374, 4.198], [5.234, 5.107, 1.093], [0.239, 2.574, 2.25], [8.453, 5.337, 1.64], [9.908, 10.138, 10.514], [10.55, 4.233, 9.577], [0.517, 8.195, 2.683], [2.099, 5.349, 1.665]], "O": [[4.173, 8.062, 4.548], [9.514, 8.337, 9.804], [9.002, 7.362, 7.565], [5.663, 0.213, 8.692], [9.583, 6.383, 4.982], [9.307, 3.88, 2.544], [0.725, 2.983, 8.149], [2.844, 9.5, 1.052], [0.332, 0.071, 8.749], [5.615, 9.619, 1.247], [7.096, 4.26, 0.343], [5.113, 5.157, 9.603], [6.653, 5.276, 2.683], [1.575, 8.26, 9.258], [4.0, 5.827, 2.631], [4.28, 1.362, 10.541], [4.352, 0.057, 4.826], [1.192, 7.182, 6.585], [6.726, 8.31, 8.344], [6.293, 2.592, 9.096], [6.797, 10.601, 3.623], [3.697, 0.927, 2.344], [6.534, 5.209, 5.631], [1.349, 7.167, 1.17], [1.911, 9.395, 3.702], [1.87, 3.81, 3.073], [4.984, 3.261, 1.993], [1.639, 6.606, 3.813], [9.084, 1.238, 3.935], [9.399, 6.973, 2.486], [8.975, 3.11, 9.499], [9.359, 5.767, 10.316], [3.832, 9.103, 6.973], [9.465, 1.366, 1.136], [1.019, 1.132, 3.512], [1.658, 10.073, 6.138], [2.51, 2.38, 6.026], [9.328, 9.901, 6.632], [7.992, 1.577, 6.837], [3.527, 3.415, 8.589], [3.26, 4.056, 0.532], [3.484, 6.421, 0.198], [6.711, 2.657, 4.364], [0.458, 9.819, 1.539], [6.984, 1.555, 1.664], [7.512, 7.802, 5.529], [7.034, 8.048, 3.198], [10.392, 1.648, 6.276], [3.71, 5.094, 5.059], [8.488, 0.488, 9.262], [5.121, 1.899, 6.925], [3.002, 0.972, 8.298], [10.087, 5.095, 7.617], [0.642, 4.161, 0.838], [9.767, 9.026, 4.049], [8.951, 3.797, 5.767], [1.71, 1.673, 1.101], [1.621, 5.499, 9.113], [4.214, 2.74, 4.325], [6.547, 9.909, 6.438], [3.959, 9.077, 9.543], [8.347, 9.706, 1.356], [7.443, 5.447, 8.299], [1.051, 4.405, 5.54], [6.968, 7.064, 0.61]]}}, "structure_relaxed_by_dft": {"cubic_cell_side_angstrom": 10.599, "positions_angstrom": {"Al": [[8.599, 7.617, 4.028], [3.324, 4.935, 9.511], [3.075, 9.39, 5.171], [10.5, 3.505, 6.59], [8.226, 2.285, 5.168], [5.168, 9.185, 8.161], [2.672, 8.004, 0.059], [2.54, 3.695, 4.754], [6.494, 0.891, 7.306], [3.409, 2.336, 1.16], [6.559, 4.284, 9.193], [6.941, 8.596, 1.534], [4.314, 10.207, 0.315], [0.674, 6.111, 5.274], [8.24, 0.528, 2.465], [7.971, 8.773, 6.952], [2.298, 2.474, 7.767], [9.501, 0.743, 7.659], [2.024, 0.109, 2.203], [4.611, 1.806, 8.811], [4.024, 1.59, 5.634], [3.42, 6.538, 4.133]], "Hf": [[2.185, 9.792, 8.071], [0.327, 6.961, 8.29], [7.933, 7.085, 9.445], [8.254, 5.641, 6.4], [6.012, 9.07, 4.649], [5.473, 1.458, 3.036], [0.036, 0.06, 4.96], [7.719, 1.958, 10.433], [5.552, 4.371, 4.162], [5.238, 5.124, 1.082], [0.239, 2.563, 2.253], [8.442, 5.322, 1.634], [9.901, 10.125, 10.488], [10.536, 4.232, 9.571], [0.521, 8.185, 2.675], [2.097, 5.34, 1.665]], "O": [[4.173, 8.049, 4.535], [9.497, 8.32, 9.785], [8.987, 7.35, 7.556], [5.65, 0.204, 8.702], [9.568, 6.38, 4.97], [9.284, 3.861, 2.549], [0.719, 2.98, 8.146], [2.846, 9.5, 1.033], [0.338, 0.07, 8.722], [5.604, 9.597, 1.236], [7.091, 4.23, 0.324], [5.111, 5.141, 9.583], [6.654, 5.265, 2.661], [1.565, 8.25, 9.255], [4.019, 5.793, 2.654], [4.284, 1.371, 10.534], [4.361, 0.06, 4.803], [1.179, 7.197, 6.572], [6.713, 8.289, 8.328], [6.292, 2.575, 9.047], [6.808, 10.577, 3.62], [3.673, 0.937, 2.352], [6.516, 5.225, 5.577], [1.354, 7.161, 1.162], [1.922, 9.372, 3.684], [1.867, 3.801, 3.076], [4.983, 3.257, 1.999], [1.638, 6.599, 3.802], [9.066, 1.244, 3.934], [9.384, 6.957, 2.479], [8.975, 3.09, 9.493], [9.333, 5.754, 10.295], [3.833, 9.093, 6.938], [9.45, 1.354, 1.132], [1.022, 1.126, 3.507], [1.673, 10.077, 6.118], [2.503, 2.374, 6.027], [9.321, 9.89, 6.622], [7.984, 1.578, 6.816], [3.519, 3.395, 8.587], [3.254, 4.053, 0.539], [3.496, 6.415, 0.224], [6.677, 2.653, 4.355], [0.461, 9.81, 1.531], [6.98, 1.549, 1.669], [7.508, 7.8, 5.524], [7.016, 8.026, 3.202], [10.387, 1.657, 6.269], [3.686, 5.087, 5.07], [8.47, 0.481, 9.237], [5.102, 1.874, 6.921], [2.995, 0.961, 8.305], [10.075, 5.093, 7.614], [0.629, 4.167, 0.854], [9.753, 9.019, 4.038], [8.926, 3.799, 5.763], [1.702, 1.681, 1.087], [1.63, 5.495, 9.117], [4.187, 2.737, 4.318], [6.537, 9.903, 6.451], [3.945, 9.054, 9.503], [8.341, 9.679, 1.355], [7.431, 5.434, 8.276], [1.043, 4.408, 5.538], [6.947, 7.042, 0.615]]}}, "run_times": ["melt and quench on the learned potential PET-MAD-S 1.6 (with VASP's single points, to correct its pressure), 6 runs (98 to 103 atoms): 3,784 to 7,828 s each on 4 vCPUs (AMD EPYC, Intel Xeon).", "r²SCAN+rVV10 relaxation in VASP, 6 runs (98 to 103 atoms): 271 to 501 s each on 16 vCPUs (AMD EPYC, Intel Xeon).", "r²SCAN response to a field in VASP, 4 runs (98 to 103 atoms): 561 to 1,178 s each on 16 vCPUs (AMD EPYC, Intel Xeon).", "r²SCAN+rVV10 force constants in VASP, 4 runs (98 to 103 atoms): 448 to 1,754 s each on 16 vCPUs (AMD EPYC, Intel Xeon).", "r²SCAN+rVV10 elastic constants in VASP, 6 runs (98 to 103 atoms): 734 to 1,815 s each on 16 vCPUs (AMD EPYC, Intel Xeon).", "HSE06 levels in VASP, 4 runs (98 to 103 atoms): 117 to 179 s each on 16 vCPUs (AMD EPYC, Intel Xeon).", "r²SCAN optical spectrum in VASP, 4 runs (98 to 103 atoms): 405 to 688 s each on 16 vCPUs (AMD EPYC)."]}